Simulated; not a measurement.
{"formula": "YB4", "space_group": "P4/mbm", "property": "dilute substitutional solute", "of": {"solute": "Si"}, "method": {"name": "r²SCAN supercell, relaxed in a fixed cell and corrected for its strain", "program": "dft", "known_error": "In pure non-magnetic metals, plain r²SCAN missed 22 measured heats of solution by 0.13 eV on average and up to 0.5, 32 changes of volume by 0.6 Å³ and up to 3.8, with transition metals' the worst, and 18 bindings with a vacancy by 0.07 eV and up to 0.2, and all three heats at saturation were 0.3 to 0.7 eV too high; no compound was checked."}, "notes": ["One atom of Si took the place of one of B or Y in a supercell of 80 atoms that repeats every 10.0 Å, and the atoms were relaxed in the fixed cell. Each of four unlike sites was calculated.", "No site between the atoms was calculated. Each relaxation kept its starting symmetry, so a lower form with less would have been missed. Zero-point motion and the entropy of vibrations are left out.", "An element's sites are numbered in the order in which the structure lists them."], "caution": "Some of these results are doubtful; see the notes after them.", "structure": {"cell": {"a": 7.103, "c": 4.018}, "sites": [["Y", "4g", 0.1819, 0.6819, 0], ["B", "4e", 0, 0, 0.2032], ["B", "4h", 0.4127, 0.9127, 0.5], ["B", "8j", 0.0385, 0.1757, 0.5]], "relaxed_in": "r²SCAN", "starting_structure": "a calculated one from the Materials Project"}, "values": {"replaces": "B", "site": ["B", "4h", 0.4127, 0.9127, 0.5], "heat_of_solution_from_its_element_eV": 0.56, "chemical_potential_of_the_replaced_atom_for_that_heat_from_its_element_eV": -0.64, "heat_of_solution_at_saturation_eV": 0.86, "change_of_volume_Å3_per_solute_atom": 10.8}, "ground_state": {"method": "r²SCAN", "program": "dft", "energy_above_hull_meV_per_atom": 0, "magnetic_order": "none"}, "notes_on_the_results": {"notes": ["Its heat of solution on B2 is 0.56 eV, counted from Si (space group Fd-3m). That is for the growth of the host that favours the solute most, with a chemical potential, counted from the element at 0 K, of −0.64 eV for B, in equilibrium with solid Y₂B₅ (structure by analogy). It would be 1.96 eV on B3, 2.59 eV on Y and 3.32 eV on B1, in the growth that favours each. So those differences aren't site preferences. In a growth in which the host is poorest in B, the Si prefers the site of B2 to that of Y by 4.52 eV. In a growth in which the host is poorest in Y, the Si prefers the site of B2 to that of Y by 1.41 eV. At saturation the heat on B2 is 0.86 eV, with chemical potentials, counted from the elements at 0 K, of 0.00 eV for Si and −0.34 eV for B, in equilibrium with elemental Si and solid Y₃Si₅ from our own calculations. That heat depends on how stable solid Y₃Si₅ really is, for which only a predicted structure was used. The higher that is, the less dissolves.", "Relaxing moves the nearest atoms: 3 B by 0.17 Å outwards on average. By the cell's stress and the host's bulk modulus, each atom of Si would swell the crystal by 10.8 Å³, or 106% of a mean atom's volume. For the fixed cell's strain, 0.05 eV has been taken off its energy there. For so large a misfit, larger cells changed the heats by up to 0.2 eV in our tests. No moment was put on the solute."]}, "run_times": {"this_property": ["Choice of a supercell: 3 s on 16 vCPUs (AMD EPYC).", "r²SCAN single point, 7 runs: from 12 s (20 atoms, 800 k-points) to 2.5 min (80 atoms, 200 k-points) on 16 vCPUs (AMD EPYC), summing to 8.5 min.", "r²SCAN relaxation in a fixed cell, 8 runs (80 atoms, 3×3×3 k-mesh): from 26 s (6 steps) to 77 s (8 steps) on 16 vCPUs (AMD EPYC), summing to 5.5 min.", "Together these used 3.7 vCPU-hours.", "Its runs, timed or not, include those on the perfect crystal, but not any shared ones behind its elements' energies and its competing phases."]}}